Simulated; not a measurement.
{"formula": "HfZn", "space_group": "Pm-3m", "property": "relaxed structure and formation energy", "method": {"name": "r²SCAN", "program": "dft", "known_error": "On alloys and other crystals with few anions or none in our tests, it missed measured formation enthalpies by 0.05 eV per atom and volumes by 1.5% on average. Its competing phases and elements may have used any of our builds. Put on one zero, their energies agreed within 0.13 meV per atom in nine of ten, but about one magnetic run in fifty ended in another state."}, "notes": ["The values with spin–orbit coupling rest on a further run, with no atom moved. All the others leave it out.", "The hull is built from a list of measured and predicted phases of these elements, in the same method. Most of those were relaxed by a learned potential and then loosely by DFT, which in a few left the potential's cell as it was.", "In our tests the cohesive energies of 22 transition metals missed by 0.4 eV per atom on average, and a compound carries its elements' errors in proportion.", "The states at the Fermi level are averaged over about 0.1 eV.", "The formation energy is relative to hcp Hf and hcp Zn.", "The relaxed crystal is itself among the listed phases, one from the Materials Project."], "values": {"formation_energy_eV_per_atom": -0.235, "energy_above_hull_meV_per_atom": 11, "cohesive_energy_eV_per_atom": 4.15, "band_gap_eV": 0.0, "states_at_fermi_level_per_eV_per_atom": 0.23, "unenhanced_sommerfeld_coefficient_mJ_per_K2_per_mol_of_atoms": 0.55, "density_g_per_cm3": 11.48, "volume_Å3_per_atom": 17.63, "magnetic_order": "none", "formation_energy_with_spin_orbit_eV_per_atom": -0.237, "band_gap_with_spin_orbit_eV": 0.0, "states_at_fermi_level_with_spin_orbit_per_eV_per_atom": 0.23, "dimensions_of_bonding": 3, "is_polar": false, "nearest_neighbours_Å": {"Hf–Zn": 2.84}, "neighbours": {"Hf": "8 Zn at 2.84 Å and 6 Hf at 3.28 Å", "Zn": "8 Hf at 2.84 Å and 6 Zn at 3.28 Å"}, "lowest_mixture_of_other_formulas": [{"formula": "Hf6Zn7", "space_group": "R-3m", "share_of_atoms": 0.812, "formation_energy_eV_per_atom": -0.256, "structure_is_from": "OQMD"}, {"formula": "Hf2Zn", "space_group": "I4/mmm", "share_of_atoms": 0.188, "formation_energy_eV_per_atom": -0.202, "structure_is_from": "the Materials Project"}], "energy_above_that_mixture_meV_per_atom": 11}, "structure": {"cell": {"a": 3.279}, "sites": [["Hf", "1a", 0, 0, 0], ["Zn", "1b", 0.5, 0.5, 0.5]], "relaxed_in": "r²SCAN", "before_relaxation": {"source": "a calculated one from the Open Quantum Materials Database", "space_group": "P4/mmm", "cell": {"a": 3.027, "c": 3.889}, "sites": [["Hf", "1a", 0, 0, 0], ["Zn", "1d", 0.5, 0.5, 0.5]]}}, "notes_on_the_results": {"notes": ["DFT reaches this structure both by itself and after a learned potential has taken the relaxation's first steps. No distortion of lower symmetry was looked for, except any that an order of spins or orbitals brings, so the crystal may be unstable against one.", "The crystal's relaxation began in space group P4/mmm with 2 atoms in the primitive cell, and ended within 0.03 Å of the higher symmetry of space group Pm-3m.", "Another structure of this formula, one built by analogy with a form of HfBe, in space group Cmcm, lies 15 meV per atom above the crystal.", "No lower state came from starting with parallel or opposed spins.", "Its electrons could fill whole bands, but these overlap the next by at least 0.87 eV."]}, "run_times": {"relaxation_and_ground_state": ["The learned potential PET-MAD, first guess at the structure, which DFT may not use (2 atoms): 8 s on 4 vCPUs (AMD EPYC).", "r²SCAN single point, 11 runs: from 3 s (2 atoms, 1,458 k-points, light settings) to 14 s (4 atoms, 1,000 k-points, spin-polarised, light settings) on 4 vCPUs (Intel Xeon), summing to 68 s.", "r²SCAN relaxation, 5 runs (2 atoms): from 4 s (972 k-points, 2 steps) to 19 s (972 k-points, spin-polarised, 7 steps) on 4 vCPUs (Intel Xeon), summing to 62 s.", "r²SCAN single point with band energies (2 atoms, 1,372 k-points, bands at 204 k-points): 5 s on 4 vCPUs (Intel Xeon).", "r²SCAN single point with density of states (2 atoms, 4,000 k-points): 6 s on 4 vCPUs (Intel Xeon).", "r²SCAN+SOC single point with density of states (2 atoms, 4,000 k-points): 11 s on 4 vCPUs (Intel Xeon).", "Together these used 11 vCPU-minutes."]}}